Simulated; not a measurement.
{"formula": "Cd4As2I3", "space_group": "Pa-3", "property": "a calculation that gave no result", "of": "the gap and the moments in HISS, a hybrid with two range separations", "method": {"name": "a middle-range hybrid, starting from the crystal as relaxed in r²SCAN+rVV10", "program": "dft", "in_general": "HISS has exact exchange only at middle range (Lucero et al., 2012). Spin–orbit coupling and zero-point motion are left out. Allowing for those, in our tests it usually beat HSE06 in main-group semiconductors above 1.5 eV (tetrahedral ones mostly within 0.3), copper and silver halides, and wide-gap ionic crystals, though there it stays too narrow. Narrower gaps were too wide, and transition-metal oxides' by up to 3 eV. The DFT code gives the levels and the moments, and our own scripts find the band edges among them."}, "notes": ["Its times may leave out other runs that it had begun."], "structure": {"cell": {"a": 13.018}, "sites": [["Cd", "8c", 0.2174, 0.2174, 0.2174], ["Cd", "24d", 0.0003, 0.244, 0.5332], ["As", "8c", 0.1029, 0.1029, 0.1029], ["As", "8c", 0.4465, 0.4465, 0.4465], ["I", "24d", 0.0619, 0.7427, 0.6879]], "relaxed_in": "r²SCAN+rVV10", "starting_structure": "a measured one from the Crystallography Open Database"}, "notes_on_the_results": {"notes": ["The run of HISS didn't finish."]}, "run_times": {"this_calculation": ["HISS single point with band energies, unfinished (72 atoms, 4 k-points, bands at 1 k-point): 15 h on 32 vCPUs (Intel Xeon)."]}}